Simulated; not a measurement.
{"step": "Ta(NH)I4* → TaNI4* + H*", "face": "ε-TaN(10-11)", "about": "Part of a network of reactions for the thermal atomic layer deposition of TaN on itself. The slab was cut from the crystal at rev-vdW-DF2's lattice (a = 5.210, c = 2.913 Å), and is 9.2 Å thick, with its lowest 58% of atoms held and N outermost. In rev-vdW-DF2 it had the lowest surface energy of 12 endings with the film's own formula, of 4 low-index faces that aren't polar, each in its smallest cell. In rev-vdW-DF2's tests of this slab with Cl, CO and an adatom, a finer k-mesh than the energies' moved an energy of adsorption by up to 0.02 eV (0.7%), a wider cell (where the site was the same) by 0.006 eV (0.3%), and more held layers by 0.03 eV (1.1%), where the percentages are of those energies' mean size. Vibrations are taken on a rigid slab, so by the reduced mass the stretch of a bond to one of its N, other than H's, can be a quarter or more too low. The film is taken to be this form of the crystal, though it may grow in another, or be amorphous.", "method": "Plane-wave PAW DFT in our DFT code. rev-vdW-DF2 made the structures and vibrations, from starts that learned potentials proposed, and r²SCAN+rVV10, optB88-vdW and RPBE are single points on those structures. optB88-vdW is close kin to rev-vdW-DF2, so their agreement shows little, and RPBE has no dispersion, so it binds large fragments too weakly. A star marks what is adsorbed. Each fragment is alone in its cell on a clean face, where a film that grows is crowded and rough. Energies are electronic, with no zero-point energy unless they say so. The slab is Ta48N48, with its lowest 56 atoms held, in a cell of 1.12 nm² by 27.5 Å, with a dipole correction. Its k-mesh is 2×2 shifted for structures and 3×3 shifted for energies, which are extrapolated from a Gaussian smearing of 0.2 eV. Each energy had a search for lower electronic states. rev-vdW-DF2's also tested for a magnet, and the other methods have spin only where it found one. Wavenumbers are with the slab held still, so by the reduced mass the stretch of a bond to one of its atoms is too low, by up to about half where that atom is much the lighter. Reactants and products are each at their lowest found, and apart, from runs that aren't among those timed here. Atoms count as bonded within 1.22 times the sum of their covalent radii plus 0.1 Å, and hollows of different stacking aren't told apart.", "search": "The learned potential PET-MAD began 18 scans and 40 guesses with the bonds half made, and refined the lowest, which it also tried at 24 other places. Another learned potential climbed from 32 copies of the lowest tops. DFT tried 1 of the lowest paths, and a lower one may exist. Moves between sites and conformers are taken to be faster than the step. One calculator jumped between all these structures, which is the likely cause of any warning on its trajectory's energy.", "known_errors": ["Against 15 barriers of small molecules on Ru, Rh, Ir and NiAl, derived from measurements (three are those of functionals that match molecular beams, one of them RPBE), the mean absolute error was 0.41 eV (46% of the mean size) in rev-vdW-DF2, 0.50 (55%) in r²SCAN+rVV10, 0.35 (39%) in optB88-vdW and 0.16 (18%) in RPBE. On average rev-vdW-DF2 put the 7 from the gas 0.56 eV (77%) too low, the 5 splittings on the surface 0.29 eV (31%) too low and the 3 recombinations 0.28 eV (22%) too high. In rev-vdW-DF2, 29 differences between them of over 0.2 eV (0.87 on average) were 58% off, and 86% had the right sign. So rev-vdW-DF2 missed our pass mark (0.2 eV and 25%, with differences under 50% off and 85% right in sign). RPBE met it. Trends between faces are barely tested. No measured case had a halogen, a precursor or a large ligand, or was on Mo or a silicide.", "In all 26 whole reactions that were checked against tabulated enthalpies (of metal halides, carbonyls and RuO₄), all four methods put the way from the gaseous precursor to the film too far uphill, by a mean 1.6 to 1.9 eV a molecule (47% to 57% of the mean size). Their spread doesn't show this error, and how it's shared among the steps is unknown.", "A random 162 steps were searched again on PET-MAD alone, about three times as hard and from another seed. In rev-vdW-DF2 its top was over 0.1 eV lower (about 14% of a typical barrier) in 24, and that much higher in 11. Only 10 of the lower ones were converged saddles that lead to the products, and those were at most 0.5 eV lower.", "As a test of the program alone, VASP made r²SCAN+rVV10 single points on the same structures for 1099 steps of smaller fragments without spin. Its barriers differed from our DFT code's by a mean 0.004 eV (0.6% of their mean size), and by at most 0.03."], "outcome": "On the lowest proposed path DFT couldn't converge this step's saddle, so the barrier is only an estimate, which may be too high or too low. The top is no stationary point: DFT relaxed it with its reacting coordinates held where PET-MAD's path was highest, and with springs on any other bond within the adsorbate that was about to part. ", "reaction_energy_eV": {"rev-vdW-DF2": -0.9, "r²SCAN+rVV10": -0.92, "optB88-vdW": -0.92, "RPBE": -0.88, "range": "0.04 eV, 4% of their mean size (0.02 eV without RPBE)", "signs": "agree"}, "in_rev-vdW-DF2": {"apart": {"Ta(NH)I4*": "Ta to 1 N and 2 Ta; I to 1 Ta (×2); I to 2 Ta; N to 2 Ta", "TaNI4*": "Ta to 1 N and 2 Ta; I to 2 Ta; I to 1 Ta (×2); N to 2 Ta", "H*": "H to 2 Ta"}, "at_the_top": {"bonds_to_the_slab_Å": {"Ta1–N(s)": [2.05], "Ta1–Ta(s)": [2.9, 2.93], "I2–Ta(s)": [2.88], "I3–Ta(s)": [2.78], "I5–Ta(s)": [2.82, 3.31], "N6–Ta(s)": [2.15, 2.19], "H7–Ta(s)": [2.04]}, "own_bonds_Å": {"Ta1–I2": 2.84, "Ta1–I3": 3.37, "Ta1–I4": 2.75, "Ta1–I5": 3.15, "Ta1–N6": 1.93}, "bader_charge_e": -1.46, "bader_charges_e": {"Ta1": 1.76, "I2": -0.38, "I3": -0.43, "I4": -0.5, "I5": -0.46, "N6": -1.32, "H7": -0.13}, "work_function_eV": {"clean": 4.28, "with_it": 5.12}, "d_band_centre_of_the_bonded_atoms_when_clean_eV": 0.88, "largest_move_of_a_slab_atom_Å": 0.21, "wavenumbers_cm-1": "1272i 6i 31 43 46 51 56 68 79 84 110 117 122 130 140 203 390 455 687 788 1161"}}, "notes": ["Past the top further bonds part, to give TaNI3* + H* + I*, so the path doesn't end at the equation's products, and any backward rate follows only from detailed balance."], "run_times": ["a search for a fragment's poses with the learned potential PET-MAD (103 atoms): 1,013 s on 16 vCPUs (Intel Xeon).", "a search for a step's saddles with the learned potential PET-MAD (103 atoms): 1,306 s on 16 vCPUs (Intel Xeon).", "rev-vdW-DF2 search for a saddle and its ends in our DFT code, with the learned potential PET-MAD choosing the steps (103 atoms): 10,287 s on 16 vCPUs (Intel Xeon).", "rev-vdW-DF2 relaxation of a slab in our DFT code (96 atoms): 72 s on 16 vCPUs (AMD EPYC).", "rev-vdW-DF2 single point on a slab in our DFT code, with a search for lower electronic states, 3 runs (96 to 103 atoms): 88 to 674 s each on 16 vCPUs (AMD EPYC, Intel Xeon).", "r²SCAN+rVV10 single point on a slab in our DFT code, with a search for lower electronic states, 2 runs (96 to 103 atoms): 280 to 542 s each on 16 vCPUs (AMD EPYC, Intel Xeon).", "optB88-vdW single point on a slab in our DFT code, with a search for lower electronic states, 2 runs (96 to 103 atoms): 127 to 224 s each on 16 vCPUs (Intel Xeon).", "RPBE single point on a slab in our DFT code, with a search for lower electronic states, 2 runs (96 to 103 atoms): 103 to 141 s each on 16 vCPUs (AMD EPYC, Intel Xeon).", "searches for saddles and their ends with a learned potential, and not DFT (103 atoms): 40 s on one shared H100.", "rev-vdW-DF2 force constants of an adsorbate by finite differences in our DFT code, 2 runs (103 atoms): 803 to 844 s each on 16 vCPUs (Intel Xeon)."]}